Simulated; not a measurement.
{"formula": "SrAgVO4", "space_group": "P2_1/m", "property": "band gap", "method": {"name": "HSE06, without phonons or spin–orbit coupling, but for the values that name the coupling", "program": "dft"}, "values": {"band_gap_eV": 4.03, "gap_type": "direct", "valence_top_at": "Γ", "conduction_bottom_at": "Γ", "least_direct_gap_eV": 4.03, "band_gap_with_spin_orbit_eV": 4.0}, "structure": {"cell": {"a": 5.577, "b": 5.825, "c": 7.035, "beta": 113.17}, "sites": [["Ag", "2e", 0.0953, 0.25, 0.4869], ["Sr", "2e", 0.2945, 0.25, 0.0609], ["V", "2e", 0.7223, 0.25, 0.6839], ["O", "2e", 0.4956, 0.25, 0.7967], ["O", "2e", 0.6076, 0.25, 0.4219], ["O", "4f", 0.0729, 0.5194, 0.2211]], "relaxed_in": "r²SCAN", "starting_structure": "a calculated one from the Alexandria database"}, "ground_state": {"method": "r²SCAN", "program": "dft", "energy_above_hull_meV_per_atom": 66, "band_gap_eV": 2.9, "magnetic_order": "none"}, "notes_on_the_results": {"notes": ["The gap with spin–orbit coupling is HSE06's, less the 0.03 eV that the coupling takes from the gap in r²SCAN on this structure."], "on_the_method": {"known_error": "In our tests on 35 oxides of early transition metals to which it gave over 4 eV, HSE06's gap was always wider than the measured one, mostly an edge of absorption, by 1.0 eV on average."}}, "run_times": {"this_property": ["HSE06 single point with band energies (14 atoms, 48 k-points, bands at 6 k-points): 20 s on 16 vCPUs (AMD EPYC).", "r²SCAN+SOC single point with band energies (14 atoms, 48 k-points, with a search for the band edges over many further k-points): 19 s on 16 vCPUs (AMD EPYC).", "Together these used 10 vCPU-minutes.", "Of these, the runs added for a study of the band edges with spin–orbit coupling (methods run: r²SCAN+SOC) used 5.1 vCPU-minutes.", "A calculation may also rest on runs that weren't added for it."]}}